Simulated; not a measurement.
{"case": "Sn in place of Si at the interface of C49-TiSi₂(021) on Si(110)", "method": "The results below are calculated by density functional theory, and not measured. Each follows the name of its functional. The learned potential PET-MAD relaxed 288 starting structures. From its lowest, r²SCAN in our DFT code (PAW, 500 eV, Gaussian smearing of 0.1 eV) relaxed 18 to 0.02 eV/Å on a shifted 3×3 k-mesh, and gave the listed sites' values on 5×5. The slab has a dipole correction. Its two ends are held, at the distance that PET-MAD's relaxation or else the clean cell gave, unless r²SCAN's stress across it was over 0.3 GPa and so reset that. HSE06, also in our DFT code, ran on the whole cell at r²SCAN's structures. Its value is its difference from r²SCAN on 3×3, added to r²SCAN's. Taking that on 2×2 instead moves the energies and shifts that are given by up to 0.01 eV. For 4 of HSE06's sites our DFT code warned that a state with a gap or unpaired electrons might lie lower, which wasn't pursued. Band edges are the bulk crystal's in the same functional, placed in the cell by the potential at its atoms. For the lower density, only each region's lowest site, and any undistorted rival of a distorted one, were relaxed again by r²SCAN in a wider cell, with spin where they had it and values on 2×3. The meshes leave a change of under about 0.03 eV between the densities unresolved. A site has spin only where a moment is given. Nothing has spin–orbit coupling.", "check_against_measurements": "This method failed its check against measurements: r²SCAN missed 14 segregation and partition energies at silicides and germanides by 0.46 eV (root mean square), against 0.28 eV for guessing zero, though nearly all of those rest on one study each and about half weren't at equilibrium. Its shifts at the lowest site missed 22 measured changes in the effective barrier, mostly at unknown densities of dopant, by 0.26 eV, against 0.29 eV for guessing no change, and had the right sign for only 11 of the 15 that were 0.1 eV or more. No measurement tested the segregation energy from the semiconductor's interior, which site is lowest, the barriers themselves, or any value in HSE06 or at the lower density.", "numerical_checks": "In 24 cases at contacts, r²SCAN single points in VASP came within 0.08 eV of our DFT code's for one segregation energy each and any shift, and a finer k-mesh moved those by up to 0.04 eV. A longer search found no lower site for that energy but for a form of Se in Si that only a dense sheet can take. A slab thinner by a fifth moved four dopants' energies at one contact by up to 0.07 eV from the semiconductor's interior and 0.13 eV from the metal's.", "limits": "This is one ordered interface at 0 K, with one dopant atom in each cell. It has no steps, dislocations, vacancies, clusters or second phases, which can dominate a real sample, and nothing tests whether so much of the dopant would dissolve.", "interface": "Calculated figures here are r²SCAN's, unless another method is named. C49-TiSi₂ (space group Cmcm, with a = 3.53, b = 13.52 and c = 3.57 Å before straining) is laid with its (021) face on Si(110), and its [−1 0 0] direction along the semiconductor's [0 0 1]. The semiconductor has r²SCAN's own lattice, and the contact is strained to fit it, by +2.9% along that direction and +0.8% across it. That leaves it under a mean tension of 3.5 GPa, which a relaxed film lacks. That stress lowers a dopant's energy inside the contact by about 0.11 eV for each 5 Å³ that it adds, and does the opposite for one that shrinks the crystal. This orientation was picked because it fits a small cell, and needn't be the one in which a real film grows. The Si ends in a plane of 8 Si. The next plane has 1 Si, and the one over it 3 Si. The bonds from the semiconductor to the contact, up to 1.2 times the sum of the covalent radii, are 12 Si–Ti of 2.58 to 3.14 Å and 5 Si–Si of 2.30 to 2.45 Å. The slab has 29 Å of the semiconductor under 16 Å of the contact. The contact's far face is held on the strained crystal's sites, and is bare. Hydrogen closes every bond of the semiconductor's far face. The learned potential PET-MAD searched over where each crystal ends and how the two lie, with single atoms of Ti and Si added or removed, and r²SCAN relaxed 10 of its lowest structures. The lowest of those was taken. Short anneals with that potential then found no lower arrangement of the same atoms. The search may have missed a lower structure, and kept only abrupt ones, so any mixing or further reaction of the two crystals is left out. The structure wasn't compared with a measured one.", "definitions": "The segregation energy is that of the cell with Sn on the lowest site found at the interface, less that with it on the lowest found in one side's interior, both in place of Si. It is negative where the dopant prefers the interface, which reaches from about 4.9 Å under the boundary to 3.2 Å over it. The boundary is the height at which Si, below, meets C49-TiSi₂. The energies in sites count from that lowest site at the interface. Every cell is neutral and has one dopant, so in an interior too the dopants form a sheet. Its carriers can pass to the other side, 1 to 2 nm away, so that reference isn't a bulk crystal's at a set Fermi level. The shift is the doped cell's barrier for electrons less the clean cell's, from the electrostatic potential at the deep atoms of each side, so that it includes any band bending in the first 1 to 2 nm. The barrier for holes changes by as much the other way. A barrier lies between the Fermi level and a band edge of bulk Si, and is negative where the Fermi level is in that band. Sn was also tried in place of Ti or as an interstitial, with DFT only where the potential put that near the lowest. Sites that replace different atoms are compared at the chemical potentials that the crystals Si and TiSi₂ set.", "warnings": ["In r²SCAN the fit leaves C49-TiSi₂ under a mean tension of 3.5 GPa, which can move a misfitting dopant's energy there by tenths of an eV from a relaxed film's."], "dopant_density_in_1e14_per_cm2": 1.19, "segregation_energy_eV": {"from the interior of Si": {"r2SCAN": -0.64, "HSE06": -0.64}, "from the interior of C49-TiSi₂": {"r2SCAN": -1.08, "HSE06": -1.12}}, "electron_barrier_shift_eV": {"r2SCAN": -0.03, "HSE06": -0.04}, "lowest_site_at_the_interface": {"relaxed_in": "r2SCAN", "place": "the first atomic layer of Si", "sort": "in place of Si", "height_over_the_boundary_A": -0.5, "neighbours": "3 Si at 2.60 to 2.69 Å and 2 Ti at 2.95 to 3.07 Å", "replaces_atom": 117}, "partition_energy_eV": {"inside C49-TiSi₂ less inside Si": {"r2SCAN": 0.45, "HSE06": 0.48}}, "barriers_eV": {"r2SCAN": {"clean": {"for electrons": 0.41, "for holes": 0.37}, "doped": {"for electrons": 0.38, "for holes": 0.4}}, "HSE06": {"clean": {"for electrons": 0.56, "for holes": 0.59}, "doped": {"for electrons": 0.52, "for holes": 0.63}}}, "at_a_lower_density_in_r2SCAN": {"dopant_density_in_1e14_per_cm2": 0.6, "segregation_energy_eV": {"from the interior of Si": -0.62, "from the interior of C49-TiSi₂": -1.05}, "electron_barrier_shift_eV": -0.01, "neighbours_at_the_interface": "3 Si at 2.59 to 2.68 Å and 2 Ti at 2.92 to 3.06 Å"}, "sites": [{"relaxed_in": "r2SCAN", "place": "the interior of Si", "sort": "in place of Si", "height_over_the_boundary_A": -16.2, "neighbours": "4 Si at 2.53 to 2.54 Å", "replaces_atom": 59, "counts_as_the_interface": false, "energy_eV": {"r2SCAN": 0.64, "HSE06": 0.64}}, {"relaxed_in": "r2SCAN", "place": "the fifth atomic layer of Si", "sort": "in place of Si", "height_over_the_boundary_A": -8.5, "neighbours": "4 Si at 2.53 to 2.55 Å", "replaces_atom": 68, "counts_as_the_interface": false, "energy_eV": {"r2SCAN": 0.61}}, {"relaxed_in": "r2SCAN", "place": "the third atomic layer of Si", "sort": "in place of Si", "height_over_the_boundary_A": -4.6, "neighbours": "4 Si at 2.54 to 2.57 Å", "replaces_atom": 113, "counts_as_the_interface": true, "energy_eV": {"r2SCAN": 0.48, "HSE06": 0.49}, "electron_barrier_shift_eV": {"r2SCAN": 0.0, "HSE06": 0.0}}, {"relaxed_in": "r2SCAN", "place": "the second atomic layer of Si", "sort": "in place of Si", "height_over_the_boundary_A": -2.6, "neighbours": "4 Si at 2.56 to 2.68 Å", "replaces_atom": 129, "counts_as_the_interface": true, "energy_eV": {"r2SCAN": 0.26}, "electron_barrier_shift_eV": {"r2SCAN": -0.06}}, {"relaxed_in": "r2SCAN", "place": "the second atomic layer of Si", "sort": "in place of Si", "height_over_the_boundary_A": -2.5, "neighbours": "4 Si at 2.57 to 2.63 Å", "replaces_atom": 135, "counts_as_the_interface": true, "energy_eV": {"r2SCAN": 0.21}, "electron_barrier_shift_eV": {"r2SCAN": -0.04}}, {"relaxed_in": "r2SCAN", "place": "the first atomic layer of Si", "sort": "in place of Si", "height_over_the_boundary_A": -0.7, "neighbours": "3 Si at 2.59 to 2.65 Å and 2 Ti at 2.73 to 3.19 Å", "replaces_atom": 138, "counts_as_the_interface": true, "energy_eV": {"r2SCAN": 0.23}, "electron_barrier_shift_eV": {"r2SCAN": -0.03}}, {"relaxed_in": "r2SCAN", "place": "the first atomic layer of Si", "sort": "in place of Si", "height_over_the_boundary_A": -0.5, "neighbours": "3 Si at 2.60 to 2.69 Å and 2 Ti at 2.95 to 3.07 Å", "replaces_atom": 117, "counts_as_the_interface": true, "energy_eV": {"r2SCAN": 0.0, "HSE06": 0.0}, "electron_barrier_shift_eV": {"r2SCAN": -0.03, "HSE06": -0.04}}, {"relaxed_in": "r2SCAN", "place": "the interior of C49-TiSi₂", "sort": "in place of Si", "height_over_the_boundary_A": 10.2, "neighbours": "4 Si at 2.66 to 2.67 Å and 4 Ti at 2.76 to 2.78 Å", "replaces_atom": 204, "counts_as_the_interface": false, "energy_eV": {"r2SCAN": 1.08, "HSE06": 1.12}}], "change_in_an_electrons_potential_energy": {"about": "In r²SCAN, with the dopant on that lowest site: the median over the other atoms in slices of 4 Å, against the deep atoms of Si.", "height_over_the_boundary_A": [-30, -27, -22, -17, -13, -9, -6, -2, 2, 6, 10, 14, 16], "eV": [0.0, 0.0, 0.0, 0.0, 0.0, 0.0, 0.0, 0.01, 0.03, 0.03, 0.04, 0.03, 0.03]}, "structures": {"about": "Cartesian positions in Å, both relaxed in r²SCAN. The doped one has the lowest site at the interface, and began from PET-MAD's relaxed structure. Atoms count from 1.", "cell": [[7.6993, 5.4442, 0.0], [-7.6993, 5.4442, 0.0], [0.0, 0.0, 60.3723]], "boundary_z": 37.36, "held_atoms": [1, 2, 3, 4, 13, 14, 15, 16, 25, 26, 27, 28, 37, 38, 39, 40, 49, 50, 51, 52, 53, 54, 55, 56, 190, 191, 193, 194, 208, 209, 211, 212, 226, 227, 229, 230], "clean": ["Si -1.937 8.172 7.717", "Si -3.861 4.068 7.717", "Si 7.688 5.440 9.626", "Si -1.936 6.799 9.626", "Si 1.914 2.717 11.548", "Si -0.011 9.523 11.548", "Si 3.839 5.439 13.472", "Si 1.914 1.356 13.472", "Si -1.936 2.718 15.397", "Si 3.839 4.078 15.397", "Si -0.010 5.439 17.322", "Si 5.764 6.801 17.322", "Si 1.913 2.728 7.717", "Si -0.012 9.512 7.717", "Si 3.838 5.440 9.626", "Si 1.913 1.355 9.626", "Si -1.936 2.718 11.548", "Si 3.838 4.078 11.548", "Si -0.011 5.439 13.473", "Si 5.763 6.801 13.472", "Si 1.914 8.162 15.396", "Si -0.011 4.079 15.397", "Si -3.860 5.440 17.321", "Si 1.914 6.800 17.321", "Si 1.913 8.172 7.717", "Si -0.012 4.067 7.717", "Si -3.861 5.440 9.626", "Si 1.913 6.799 9.626", "Si -1.936 8.162 11.548", "Si -3.861 4.078 11.548", "Si 7.688 5.439 13.471", "Si -1.936 6.801 13.472", "Si 1.914 2.718 15.397", "Si -0.011 9.523 15.396", "Si 3.839 5.439 17.322", "Si 1.914 1.357 17.322", "Si -1.937 2.728 7.717", "Si 3.838 4.068 7.717", "Si -0.011 5.440 9.626", "Si 5.763 6.800 9.626", "Si 1.914 8.162 11.548", "Si -0.011 4.078 11.548", "Si -3.861 5.439 13.472", "Si 1.914 6.801 13.472", "Si -1.935 8.162 15.397", "Si -3.860 4.079 15.397", "Si 7.689 5.440 17.320", "Si -1.935 6.801 17.322", "H -1.936 7.305 6.500", "H -3.862 4.935 6.500", "H 1.913 1.861 6.501", "H -0.012 10.379 6.500", "H 1.913 7.305 6.500", "H -0.012 4.935 6.501", "H -1.936 1.861 6.501", "H 3.838 4.935 6.501", "Si 1.914 8.162 19.245", "Si -0.010 4.079 19.248", "Si -3.860 5.440 21.171", "Si 1.915 6.800 21.169", "Si -1.934 8.161 23.096", "Si -3.860 4.079 23.096", "Si 7.689 5.441 25.011", "Si -1.935 6.800 25.022", "Si 1.916 2.719 26.953", "Si -0.009 9.522 26.929", "Si 3.842 5.436 28.877", "Si 1.915 1.363 28.883", "Si -1.944 2.722 30.797", "Si 3.851 4.063 30.800", "Si -1.935 8.162 19.246", "Si -3.860 4.079 19.246", "Si 7.689 5.440 21.167", "Si -1.935 6.800 21.171", "Si 1.915 2.718 23.099", "Si -0.010 9.523 23.089", "Si 3.841 5.439 25.023", "Si 1.915 1.358 25.025", "Si -1.938 2.720 26.947", "Si 3.841 4.078 26.949", "Si -0.011 5.435 28.881", "Si 5.762 6.803 28.871", "Si 1.909 8.163 30.771", "Si -0.017 4.080 30.818", "Si -1.935 2.718 19.246", "Si 3.840 4.079 19.247", "Si -0.010 5.439 21.173", "Si 5.764 6.801 21.171", "Si 1.915 8.162 23.092", "Si -0.010 4.079 23.099", "Si -3.861 5.440 25.021", "Si 1.915 6.799 25.016", "Si -1.934 8.160 26.947", "Si -3.862 4.082 26.947", "Si 7.690 5.448 28.841", "Si -1.933 6.797 28.873", "Si 1.913 2.721 30.821", "Si -0.007 9.532 30.751", "Si 1.915 2.718 19.247", "Si -0.010 9.523 19.244", "Si 3.840 5.439 21.172", "Si 1.915 1.357 21.173", "Si -1.935 2.718 23.096", "Si 3.840 4.078 23.097", "Si -0.010 5.439 25.026", "Si 5.764 6.802 25.021", "Si 1.916 8.160 26.937", "Si -0.010 4.077 26.953", "Si -3.863 5.441 28.875", "Si 1.915 6.795 28.858", "Si -1.920 8.156 30.798", "Si -3.868 4.080 30.800", "Si -0.016 5.416 32.767", "Si -1.931 1.365 32.726", "Si 1.970 8.216 34.485", "Si 0.027 4.072 34.738", "Si -3.828 5.177 36.768", "Si 1.849 7.325 36.621", "Si -3.853 5.446 32.722", "Si 1.914 6.763 32.666", "Si -2.017 8.195 34.639", "Si -3.829 4.114 34.658", "Si 0.054 10.661 36.359", "Si -2.172 6.932 36.632", "Si -0.839 9.582 38.281", "Si 3.836 5.439 32.712", "Si 1.926 1.373 32.760", "Si -1.928 2.738 34.653", "Si 3.776 4.157 34.702", "Si 0.058 5.795 36.368", "Si -1.783 1.261 36.507", "Si -0.927 5.861 38.452", "Si -0.009 0.020 32.652", "Si -1.951 6.802 32.733", "Si 1.923 2.638 34.775", "Si -0.028 9.418 34.446", "Si 3.695 5.748 36.577", "Si -5.761 6.617 36.711", "Si -0.884 2.389 38.343", "Si 3.460 3.811 37.837", "Ti -5.907 4.203 38.712", "Ti -2.708 4.162 39.197", "Si 3.177 4.163 40.140", "Si -0.045 4.115 39.810", "Ti -4.298 4.145 41.910", "Ti -1.010 4.147 42.243", "Si 5.409 4.145 40.952", "Si 4.766 4.153 43.231", "Si 1.624 4.154 42.867", "Si 0.838 9.595 41.258", "Si -0.685 9.585 44.054", "Si -5.241 4.147 44.416", "Ti 1.734 5.842 38.792", "Ti 5.031 5.885 39.145", "Si -4.489 6.006 39.908", "Si -0.051 0.528 39.714", "Ti 3.397 5.990 41.942", "Ti 6.713 5.953 42.242", "Si -2.392 5.982 40.961", "Si -2.950 5.960 43.251", "Si -6.068 5.946 42.853", "Si 0.809 5.967 41.312", "Si -0.700 5.972 44.057", "Si 2.452 5.966 44.427", "Ti 1.697 2.385 38.980", "Ti -2.565 7.814 39.154", "Si 3.210 7.746 39.802", "Si 0.053 7.771 39.653", "Ti -4.312 7.763 41.951", "Ti -0.957 7.783 42.200", "Si -2.394 2.307 40.921", "Si -2.949 2.338 43.232", "Si 1.637 7.789 42.833", "Si 0.769 2.312 41.362", "Si -0.705 2.331 44.064", "Si 2.441 2.332 44.429", "Ti -2.641 4.148 45.071", "Ti 0.670 4.152 45.345", "Si -1.275 9.592 46.350", "Si 3.281 4.152 45.997", "Ti -0.986 4.150 48.174", "Ti 2.315 4.150 48.453", "Si 0.960 9.592 47.187", "Si 0.353 9.594 49.489", "Si 4.948 4.151 49.139", "Si -3.594 4.150 47.578", "Ti 0.708 4.150 51.285", "Ti 3.945 4.150 51.566", "Si -5.113 4.150 50.340", "Si -5.576 4.150 52.676", "Si -1.013 9.594 52.303", "Si -1.942 4.149 50.745", "Si -3.331 4.150 53.500", "Si -0.195 4.150 53.872", "Ti 5.056 5.967 45.069", "Ti 0.673 0.514 45.343", "Si -1.281 5.969 46.355", "Si -4.418 5.962 45.999", "Ti 6.713 5.965 48.174", "Ti -5.383 5.964 48.455", "Si 0.956 5.967 47.187", "Si 0.351 5.966 49.490", "Si -2.754 5.965 49.140", "Si 4.107 5.963 47.577", "Ti 0.708 0.521 51.285", "Ti -3.752 5.963 51.568", "Si 2.586 5.966 50.338", "Si 2.124 5.965 52.676", "Si -1.013 5.965 52.303", "Si 5.756 5.965 50.746", "Si 4.368 5.965 53.500", "Si -0.195 0.521 53.872", "Ti -2.647 7.779 45.061", "Ti 0.677 7.780 45.339", "Si -1.287 2.333 46.361", "Si 3.283 7.781 45.998", "Ti -0.986 7.781 48.173", "Ti 2.317 7.780 48.454", "Si 0.953 2.332 47.187", "Si 0.351 2.336 49.490", "Si -2.751 2.336 49.141", "Si -3.595 7.779 47.579", "Ti 0.707 7.780 51.285", "Ti 3.947 7.779 51.566", "Si 2.587 2.335 50.339", "Si 2.124 2.336 52.676", "Si -1.013 2.336 52.303", "Si -1.943 7.779 50.749", "Si -3.331 7.780 53.500", "Si -0.195 7.780 53.872"], "doped": ["Si -1.937 8.172 7.643", "Si -3.861 4.068 7.643", "Si 7.688 5.440 9.551", "Si -1.936 6.799 9.552", "Si 1.911 2.724 11.472", "Si -0.013 9.529 11.474", "Si 3.835 5.453 13.396", "Si 1.910 1.370 13.398", "Si -1.942 2.739 15.319", "Si 3.833 4.100 15.322", "Si -0.018 5.468 17.244", "Si 5.756 6.829 17.246", "Si 1.913 2.728 7.643", "Si -0.012 9.512 7.643", "Si 3.838 5.440 9.552", "Si 1.913 1.355 9.552", "Si -1.938 2.724 11.472", "Si 3.836 4.084 11.475", "Si -0.015 5.454 13.396", "Si 5.760 6.814 13.398", "Si 1.908 8.183 15.318", "Si -0.017 4.100 15.322", "Si -3.868 5.468 17.242", "Si 1.907 6.829 17.245", "Si 1.913 8.172 7.643", "Si -0.012 4.067 7.643", "Si -3.861 5.440 9.552", "Si 1.913 6.799 9.551", "Si -1.938 8.168 11.471", "Si -3.863 4.084 11.475", "Si 7.684 5.454 13.395", "Si -1.940 6.815 13.398", "Si 1.908 2.739 15.319", "Si -0.017 9.544 15.321", "Si 3.832 5.468 17.244", "Si 1.907 1.385 17.246", "Si -1.937 2.728 7.643", "Si 3.838 4.068 7.643", "Si -0.011 5.440 9.552", "Si 5.763 6.800 9.552", "Si 1.911 8.168 11.471", "Si -0.013 4.085 11.476", "Si -3.865 5.454 13.395", "Si 1.910 6.814 13.397", "Si -1.941 8.183 15.319", "Si -3.866 4.100 15.321", "Si 7.681 5.468 17.241", "Si -1.943 6.829 17.246", "H -1.936 7.305 6.426", "H -3.862 4.935 6.426", "H 1.913 1.861 6.426", "H -0.012 10.379 6.426", "H 1.913 7.305 6.426", "H -0.012 4.935 6.426", "H -1.936 1.861 6.426", "H 3.838 4.935 6.426", "Si 1.905 8.197 19.166", "Si -0.020 4.114 19.171", "Si -3.871 5.483 21.089", "Si 1.903 6.843 21.093", "Si -1.948 8.211 23.016", "Si -3.873 4.129 23.014", "Si 7.675 5.498 24.929", "Si -1.950 6.857 24.944", "Si 1.899 2.784 26.872", "Si -0.025 9.587 26.849", "Si 3.824 5.508 28.798", "Si 1.897 1.436 28.803", "Si -1.965 2.795 30.721", "Si 3.831 4.150 30.729", "Si -1.944 8.197 19.167", "Si -3.870 4.114 19.168", "Si 7.678 5.483 21.087", "Si -1.946 6.843 21.094", "Si 1.902 2.769 23.019", "Si -0.023 9.573 23.011", "Si 3.826 5.496 24.944", "Si 1.900 1.415 24.946", "Si -1.954 2.784 26.866", "Si 3.825 4.142 26.873", "Si -0.031 5.507 28.800", "Si 5.744 6.873 28.794", "Si 1.891 8.237 30.697", "Si -0.043 4.156 30.735", "Si -1.945 2.753 19.168", "Si 3.830 4.114 19.171", "Si -0.022 5.482 21.093", "Si 5.753 6.843 21.094", "Si 1.902 8.211 23.013", "Si -0.024 4.129 23.022", "Si -3.876 5.498 24.934", "Si 1.900 6.856 24.940", "Si -1.950 8.225 26.866", "Si -3.879 4.145 26.858", "Si 7.672 5.518 28.759", "Si -1.952 6.870 28.795", "Si 1.896 2.807 30.735", "Si -0.022 9.604 30.667", "Si 1.905 2.753 19.168", "Si -0.020 9.558 19.167", "Si 3.828 5.482 21.093", "Si 1.903 1.400 21.095", "Si -1.949 2.768 23.017", "Si 3.827 4.128 23.021", "Si -0.025 5.496 24.945", "Si 5.749 6.858 24.944", "Si 1.898 8.224 26.859", "Si -0.028 4.142 26.874", "Si -3.881 5.513 28.777", "Si 1.896 6.865 28.785", "Si -1.943 8.238 30.719", "Si -3.888 4.158 30.698", "Si -0.049 5.508 32.674", "Si -1.940 1.435 32.651", "Si 1.930 8.262 34.447", "Si -0.006 4.203 34.655", "Sn -3.847 5.254 36.800", "Si 1.849 7.429 36.632", "Si -3.880 5.539 32.603", "Si 1.884 6.842 32.598", "Si -2.028 8.325 34.540", "Si -3.852 4.132 34.459", "Si -0.054 10.747 36.299", "Si -2.005 7.206 36.599", "Si -0.834 9.555 38.224", "Si 3.813 5.525 32.649", "Si 1.903 1.472 32.676", "Si -1.932 2.817 34.573", "Si 3.747 4.260 34.651", "Si 0.062 5.892 36.341", "Si -1.861 1.365 36.457", "Si -0.940 5.801 38.415", "Si -0.012 0.104 32.558", "Si -1.977 6.893 32.657", "Si 1.879 2.763 34.678", "Si -0.032 9.530 34.364", "Si 3.660 5.810 36.566", "Si -5.989 6.829 36.637", "Si -0.857 2.357 38.344", "Si 3.442 3.849 37.821", "Ti -5.920 4.102 38.756", "Ti -2.668 4.102 39.244", "Si 3.174 4.159 40.132", "Si -0.027 4.094 39.805", "Ti -4.294 4.113 41.917", "Ti -1.000 4.121 42.240", "Si 5.410 4.119 40.944", "Si 4.774 4.128 43.229", "Si 1.631 4.129 42.865", "Si 0.837 9.553 41.261", "Si -0.679 9.562 44.056", "Si -5.238 4.126 44.418", "Ti 1.731 5.846 38.790", "Ti 5.049 5.865 39.146", "Si -4.503 5.954 39.942", "Si -0.032 0.483 39.700", "Ti 3.408 5.961 41.951", "Ti 6.724 5.924 42.239", "Si -2.382 5.962 40.951", "Si -2.943 5.938 43.248", "Si -6.060 5.920 42.852", "Si 0.815 5.948 41.309", "Si -0.696 5.949 44.057", "Si 2.456 5.943 44.431", "Ti 1.723 2.366 38.985", "Ti -2.575 7.797 39.108", "Si 3.232 7.700 39.817", "Si 0.032 7.734 39.650", "Ti -4.306 7.738 41.946", "Ti -0.962 7.755 42.199", "Si -2.378 2.264 40.942", "Si -2.945 2.312 43.242", "Si 1.638 7.761 42.837", "Si 0.780 2.285 41.360", "Si -0.697 2.309 44.064", "Si 2.446 2.310 44.427", "Ti -2.637 4.129 45.070", "Ti 0.674 4.131 45.345", "Si -1.272 9.574 46.351", "Si 3.286 4.132 45.997", "Ti -0.982 4.137 48.175", "Ti 2.319 4.137 48.453", "Si 0.963 9.576 47.187", "Si 0.354 9.585 49.489", "Si 4.950 4.140 49.139", "Si -3.589 4.136 47.577", "Ti 0.709 4.146 51.286", "Ti 3.946 4.145 51.566", "Si -5.111 4.141 50.340", "Si -5.576 4.150 52.676", "Si -1.013 9.594 52.304", "Si -1.941 4.143 50.745", "Si -3.331 4.150 53.500", "Si -0.195 4.150 53.872", "Ti 5.061 5.944 45.071", "Ti 0.678 0.495 45.345", "Si -1.277 5.952 46.356", "Si -4.415 5.944 45.999", "Ti 6.717 5.952 48.175", "Ti -5.380 5.952 48.456", "Si 0.959 5.951 47.187", "Si 0.353 5.957 49.490", "Si -2.751 5.955 49.140", "Si 4.110 5.948 47.577", "Ti 0.709 0.516 51.286", "Ti -3.752 5.958 51.568", "Si 2.587 5.957 50.338", "Si 2.124 5.965 52.676", "Si -1.013 5.965 52.304", "Si 5.758 5.958 50.746", "Si 4.368 5.965 53.500", "Si -0.195 0.521 53.872", "Ti -2.642 7.757 45.061", "Ti 0.681 7.760 45.340", "Si -1.281 2.318 46.360", "Si 3.287 7.762 45.998", "Ti -0.983 7.767 48.174", "Ti 2.321 7.767 48.454", "Si 0.957 2.317 47.187", "Si 0.354 2.327 49.491", "Si -2.748 2.325 49.141", "Si -3.592 7.764 47.577", "Ti 0.708 7.774 51.286", "Ti 3.948 7.773 51.565", "Si 2.589 2.327 50.339", "Si 2.124 2.336 52.676", "Si -1.013 2.336 52.304", "Si -1.942 7.773 50.749", "Si -3.331 7.780 53.500", "Si -0.195 7.780 53.872"]}, "run_times": ["r²SCAN relaxation in our DFT code, 19 runs (230 to 231 atoms): 317 to 500 s each on 16 vCPUs (AMD EPYC).", "search of the dopant's sites with the learned potential PET-MAD (230 atoms): 941 s on 16 vCPUs (AMD EPYC).", "r²SCAN single point in our DFT code, 21 runs (2 to 230 atoms): 3 to 922 s each on 16 vCPUs (AMD EPYC).", "r²SCAN single point in our DFT code, 9 runs (230 to 460 atoms): 269 to 548 s each on 32 vCPUs (AMD EPYC).", "HSE06 single point in our DFT code, 5 runs (230 atoms): 294 to 616 s each on 60 vCPUs (AMD EPYC, Intel Xeon).", "HSE06 single point in our DFT code, 5 runs (230 atoms): 233 to 268 s each on 32 vCPUs (AMD EPYC).", "r²SCAN relaxation in our DFT code, 4 runs (460 atoms): 462 to 601 s each on 32 vCPUs (AMD EPYC).", "r²SCAN band edges of a bulk crystal in our DFT code, 2 runs (2 atoms): 5 s each on 16 vCPUs (AMD EPYC).", "HSE06 band edges of a bulk crystal in our DFT code (2 atoms): 7 s on 16 vCPUs (AMD EPYC)."]}